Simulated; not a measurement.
{"formula": "BaAl2(P2O7)2", "space_group": "P-1", "property": "point defect", "of": {"defect": "Si on Al's site"}, "method": {"name": "DD-RSH-CAM supercell at one k-point, with the atoms held where r²SCAN left them after a search in PBEsol, and corrected for its size", "program": "VASP 6.6.1, with our DFT code for the band gap and the permittivities, and pydefect 0.10.1 for the correction", "known_error": "Seventeen donors' levels were 0.19 eV from measured ones on average, but the six deeper than 0.1 eV were 0.4 off and the worst 1.7."}, "notes": ["Charges from +1 to −1 were calculated, in a supercell of 84 atoms whose images lie 9.6 Å apart. There, at one mean-value k-point, away from Γ, VASP relaxed eleven defect structures with PBEsol, and then, with r²SCAN, the best at each charge that the defect held. A relaxation stops, often at its first step in the second functional, once it is predicted to gain under 4 meV more in the first or 8 meV in the second, and that gain is counted. One that runs out of steps may have up to 50 meV left. The size correction (after Kumagai and Oba) uses a static permittivity of 5.5 to 7.7 by axis.", "VASP then ran DD-RSH-CAM on four of the defect's structures and on the perfect cell, with the atoms held. Those are the states that were stable in r²SCAN or might become so, and the hybrid hasn't tested any other charge. The valence-band top is the perfect cell's highest level, moved by r²SCAN's step from its k-point to the true top, and the gap of 10.3 eV is DD-RSH-CAM's by our DFT code. DD-RSH-CAM's share of exact exchange falls from 100% at short range to 40% at long range, which is the inverse of the crystal's electronic permittivity, and is half way between at 0.3 Å.", "Only the nearest neighbours are listed, so longer bonds may be left out.", "In our tests on nine oxides of Zn, Cd or main-group metals, DD-RSH-CAM's gap was always wider than the measured one, by 0.7 eV on average. So this gap may be too wide, and levels may lie nearer one edge or both than is given.", "The remaining notes are on the crystal's structure and ground state.", "The gap in r²SCAN is typically 20 to 30% too narrow, by our tests."], "caution": "Some of these results are doubtful; see the notes after them.", "structure": {"cell": {"a": 6.041, "b": 6.088, "c": 7.778, "alpha": 96.59, "beta": 102.3, "gamma": 104.67}, "sites": [["Ba", "1a", 0, 0, 0], ["Al", "2i", 0.3775, 0.6907, 0.2293], ["P", "2i", 0.1808, 0.4648, 0.8073], ["P", "2i", 0.4881, 0.2444, 0.3372], ["O", "2i", 0.0747, 0.6762, 0.2627], ["O", "2i", 0.2259, 0.6382, 0.9772], ["O", "2i", 0.2464, 0.6144, 0.6593], ["O", "2i", 0.3238, 0.3692, 0.2371], ["O", "2i", 0.3328, 0.3001, 0.8288], ["O", "2i", 0.4293, 0.0077, 0.2225], ["O", "2i", 0.4789, 0.2409, 0.5271]], "relaxed_in": "r²SCAN", "starting_structure": "a guess, made by putting other elements into another crystal's structure, and relaxing or resizing it with learned potentials"}, "values": {"host_band_gap_eV": 10.28, "stable_charges": [1, -1], "transition_levels": [{"charges": "+1/-1", "above_valence_band_eV": 8.32, "below_conduction_band_eV": 1.96}]}, "ground_state": {"method": "r²SCAN", "program": "our DFT code", "energy_above_hull_meV_per_atom": 0, "magnetic_order": "none"}, "notes_on_the_results": {"notes": ["As the Fermi level rises through the gap, the defect's charge goes from +1 to −1. (+1/−1) lies 8.32 eV above the valence-band top and 1.96 eV below the conduction-band bottom. It takes more than one electron at once (negative U), and there the charge 0 lies 0.49 eV higher.", "Counting from the valence-band top, the study from r²SCAN's energies, in HSE06's gap of 7.5 eV, has (+1/0) at 5.67 eV; (0/−1) unsettled at 6.93 eV. That puts (+1/0) 1.81 eV below HSE06's conduction-band bottom. That study's energy at a charge of 0 isn't plain r²SCAN's, whose self-interaction tends to spread a carrier. The trapped electron's energy is taken from its orbital, as calculated in the same structure without that carrier. Not all of that study's levels are settled.", "At a charge of +1, it has 6 O at 1.76 to 1.82 Å, where Al had 6 O at 1.86 to 1.93 Å. At a charge of −1, it has 3 O at 1.81 to 1.88 Å, where Al had 6 O at 1.86 to 1.93 Å (of which 3 O are now 2.51 to 2.55 Å away), and 3 O atoms have moved 0.6 to 0.8 Å away from the defect's site.", "At a charge of −1, DD-RSH-CAM leaves a force of 0.7 eV/Å, net of any in the perfect cell, on an atom, so that state might gain up to some tenths of an eV by relaxing. With self-interaction taken out, the study in r²SCAN traps an electron 1.81 eV from the conduction-band bottom, at a charge of 0. Methods can differ by half an eV or more on such a carrier, even on one structure."]}, "run_times": {"this_property": ["Our DFT code, r²SCAN DFPT permittivity and Born charges with their ground state (21 atoms, 45 k-points, further k-points of its own for the field's response): 25 s on 16 vCPUs (Intel Xeon).", "Our DFT code, RPA@r²SCAN dielectric matrix at one q-point with its ground state (21 atoms, 4 k-points, 1,110 empty bands, 150 eV screening cutoff): 33 s on 16 vCPUs (AMD EPYC).", "Our DFT code, DD-RSH-CAM single point (21 atoms, 18 k-points): 76 s on 16 vCPUs (Intel Xeon).", "Our DFT code, DD-RSH-CAM's screened stand-in single point with band energies (21 atoms, 18 k-points, bands at 2 k-points): 77 s on 16 vCPUs (Intel Xeon).", "Our DFT code, r²SCAN single point (21 atoms, 45 k-points): 14 s on 4 vCPUs (AMD EPYC).", "Our DFT code, HSE06 single point with band energies (21 atoms, 18 k-points, bands at 2 k-points): 75 s on 16 vCPUs (AMD EPYC).", "Our DFT code, r²SCAN single point with band energies (21 atoms, 80 k-points, bands at 4 k-points): 8 s on 16 vCPUs (AMD EPYC).", "Our DFT code, r²SCAN DFPT Γ-point phonons, permittivity and Born charges with their ground state (21 atoms, 45 k-points, further k-points of its own for the field's response): 46 s on 16 vCPUs (AMD EPYC).", "pydefect, finite-size charge corrections, 20 runs: 2 to 4 s each on 4 vCPUs (AMD EPYC), summing to 55 s.", "Its runs, timed or not, include those on the perfect crystal, and the semilocal search for the defect's structures."]}}